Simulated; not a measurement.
{"formula": "HgCdNiF6", "space_group": "P-31c", "property": "Bader charges", "method": {"name": "r²SCAN+U (U = 2.4 eV on Ni), with Bader's analysis of the density", "program": "our DFT code", "known_error": "In our tests on over 100 crystals, our DFT code's and VASP's mean charges of an element differed by 0.01 e in the median, and by about 0.3 e at most, in perchlorates, where our DFT code's match a calculation with all the electrons."}, "notes": ["A Bader charge is not an oxidation state: in a salt it's usually smaller, and in an alloy it also counts how the atoms share the space.", "Our own script averages the atoms' charges, and gives any maximum of the density on a bond between two like atoms of a non-metal or metalloid to those atoms.", "The values leave out spin–orbit coupling.", "The remaining notes are on the crystal's structure and ground state.", "In our tests on five chlorides and bromides, the gap in r²SCAN with a U was up to 1.5 eV too narrow. We have tested no fluoride, whose gap may be several eV too narrow.", "r²SCAN+U can choose the wrong magnetic order, or give one to a crystal that really has none."], "structure": {"cell": {"a": 5.606, "c": 9.117}, "sites": [["Hg", "2c", "1/3", "2/3", 0.25], ["Cd", "2b", 0, 0, 0], ["Ni", "2d", "2/3", "1/3", 0.25], ["F", "12i", 0.0404, 0.3597, 0.6294]], "relaxed_in": "r²SCAN+U (U = 2.4 eV on Ni)", "starting_structure": "a calculated one from the Alexandria database"}, "values": {"mean_charges_e": {"Hg": 1.34, "Cd": 1.54, "Ni": 1.5, "F": -0.73}, "mean_basin_volumes_Å3": {"Hg": 18.4, "Cd": 14.7, "Ni": 8.7, "F": 13.7}}, "ground_state": {"method": "r²SCAN+U", "program": "our DFT code", "energy_above_hull_meV_per_atom": 54, "magnetic_order": "antiferromagnetic"}, "run_times": {"this_property": ["Our DFT code, r²SCAN+U single point with Bader charges (18 atoms, 196 k-points, spin-polarised): 55 s on 16 vCPUs (Intel Xeon)."]}}